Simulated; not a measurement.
{"step": "Ni(CH2CHCH2)(Cp)* + H* → Ni(CH2CHCH2)* + CpH*", "abbreviations": {"CpH": "cyclopentadiene, C5H6", "Cp": "cyclopentadienyl, C5H5"}, "face": "NiAl(110)", "about": "Part of a network of reactions for the thermal atomic layer deposition of NiAl on itself. The slab was cut from the crystal at rev-vdW-DF2's lattice (a = 2.881 Å), and is 6.2 Å thick, with its lowest 50% of atoms held and Al and Ni outermost. In rev-vdW-DF2 it had the lowest surface energy of 8 endings of 5 low-index faces that aren't polar, each in its smallest cell, at chemical potentials midway between those of the film's equilibria with its two neighbouring solids. In rev-vdW-DF2's tests of this slab with Cl, CO and an adatom, a finer k-mesh than the energies' moved an energy of adsorption by up to 0.02 eV (1.2%), a wider cell (where the site was the same) by 0.01 eV (1.1%), and more held layers by 0.04 eV (2.9%), where the percentages are of those energies' mean size.", "method": "Plane-wave PAW DFT in our DFT code. rev-vdW-DF2 made the structures and vibrations, from starts that learned potentials proposed, and r²SCAN+rVV10, optB88-vdW and RPBE are single points on those structures. optB88-vdW is close kin to rev-vdW-DF2, so their agreement shows little, and RPBE has no dispersion, so it binds large fragments too weakly. A star marks what is adsorbed. Each fragment is alone in its cell on a clean face, where a film that grows is crowded and rough. Energies are electronic, with no zero-point energy unless they say so. The slab is Al32Ni32, with its lowest 32 atoms held, in a cell of 0.94 nm² by 25 Å, with a dipole correction. Its k-mesh is 2×2 shifted for structures and 3×3 for energies, which are extrapolated from a Gaussian smearing of 0.2 eV. Each energy had a search for lower electronic states. rev-vdW-DF2's also tested for a magnet, and the other methods have spin only where it found one. Wavenumbers are with the slab held still, so by the reduced mass the stretch of a bond to one of its atoms is too low, by up to about half where that atom is much the lighter. Reactants and products are each at their lowest found, and apart, from runs that aren't among those timed here. For a metal complex that any cycle doses, a whole silane, H2, O2, O3 and N2O, that is only among the forms in which it lands from the gas. Atoms count as bonded within 1.22 times the sum of their covalent radii plus 0.1 Å, and hollows of different stacking aren't told apart.", "search": "The learned potential PET-MAD began 64 scans, and refined the lowest. Another learned potential climbed from 32 copies of the lowest tops. DFT tried 3 of the lowest paths, and a lower one may exist. Moves between sites and conformers are taken to be faster than the step. One calculator jumped between all these structures, which is the likely cause of any warning on its trajectory's energy.", "known_errors": ["Against 15 barriers of small molecules on Ru, Rh, Ir and NiAl, derived from measurements (three are those of functionals that match molecular beams, one of them RPBE), the mean absolute error was 0.41 eV (46% of the mean size) in rev-vdW-DF2, 0.50 (55%) in r²SCAN+rVV10, 0.35 (39%) in optB88-vdW and 0.16 (18%) in RPBE. On average rev-vdW-DF2 put the 7 from the gas 0.56 eV (77%) too low, the 5 splittings on the surface 0.29 eV (31%) too low and the 3 recombinations 0.28 eV (22%) too high. In rev-vdW-DF2, 29 differences between them of over 0.2 eV (0.87 on average) were 58% off, and 86% had the right sign. So rev-vdW-DF2 missed our pass mark (0.2 eV and 25%, with differences under 50% off and 85% right in sign). RPBE met it. Trends between faces are barely tested. No measured case had a halogen, a precursor or a large ligand, or was on Mo or a silicide.", "In all 26 whole reactions that were checked against tabulated enthalpies (of metal halides, carbonyls and RuO₄), all four methods put the way from the gaseous precursor to the film too far uphill, by a mean 1.6 to 1.9 eV a molecule (47% to 57% of the mean size). Their spread doesn't show this error, and how it's shared among the steps is unknown.", "A random 162 steps were searched again on PET-MAD alone, about three times as hard and from another seed. In rev-vdW-DF2 its top was over 0.1 eV lower (about 14% of a typical barrier) in 24, and that much higher in 11. Only 10 of the lower ones were converged saddles that lead to the products, and those were at most 0.5 eV lower.", "As a test of the program alone, VASP made r²SCAN+rVV10 single points on the same structures for 1099 steps of smaller fragments without spin. Its barriers differed from our DFT code's by a mean 0.004 eV (0.6% of their mean size), and by at most 0.03."], "outcome": "On the lowest proposed path DFT couldn't converge this step's saddle, so the barrier is only an estimate, which may be too high or too low. The top is no stationary point: DFT relaxed it with its reacting coordinates held where PET-MAD's path was highest, and with springs on any other bond within the adsorbate that was about to part. Its distances from the slab were held too, as a first relaxation slid away from that point or was otherwise unsound. ", "reaction_energy_eV": {"rev-vdW-DF2": -0.57, "r²SCAN+rVV10": -0.61, "optB88-vdW": -0.47, "RPBE": 0.1, "range": "0.71 eV, 162% of their mean size (0.14 eV without RPBE)", "signs": "differ, but only by RPBE's"}, "in_rev-vdW-DF2": {"apart": {"Ni(CH2CHCH2)(Cp)*": "no bond to the slab", "H*": "H to 1 Al and 2 Ni", "Ni(CH2CHCH2)*": "Ni to 2 Al and 2 Ni", "CpH*": "C to 1 Al and 1 Ni (×2); C to 1 Ni (×2)"}, "at_the_top": {"bonds_to_the_slab_Å": {"C10–Al(s)": [2.43], "C12–Al(s)": [2.37], "C14–Ni(s)": [2.11], "C16–Al(s)": [2.53], "H20–Ni(s)": [1.69, 1.69], "H20–Al(s)": [1.97]}, "own_bonds_Å": {"Ni1–C2": 1.95, "Ni1–C5": 1.92, "C2–C5": 1.43, "Ni1–C7": 2.03, "C5–C7": 1.41, "Ni1–C10": 2.05, "C10–H11": 1.14, "C10–C12": 1.47, "C12–C14": 1.44, "C14–C16": 1.46, "C10–C18": 1.44, "C16–C18": 1.39}, "bader_charge_e": -0.87, "bader_charges_e": {"Ni1": 0.46, "C2": -0.12, "C5": -0.08, "C7": -0.14, "C10": -0.32, "C12": -0.27, "C14": -0.12, "C16": -0.19, "C18": -0.07}, "work_function_eV": {"clean": 4.89, "with_it": 3.78}, "d_band_centre_of_the_bonded_atoms_when_clean_eV": -1.53, "largest_move_of_a_slab_atom_Å": 0.21, "wavenumbers_cm-1": "18i 13 30 38 48 70 87 138 150 194 240 294 338 372 452 505 526 565 584 645 707 720 754 771 794 820 839 858 875 876 886 930 943 953 983 995 1019 1027 1069 1176 1199 1200 1216 1262 1304 1354 1370 1410 1441 1466 2458 3005 3016 3029 3057 3089 3096 3109 3110 3152"}}, "notes": ["Ni(CH2CHCH2)(Cp)* is taken as it lands from the gas, with no full bond from its Ni to the slab. A form with one may be much lower, and may be the one in which it lands on another face."], "run_times": ["a search for a fragment's poses with the learned potential PET-MAD (83 atoms): 592 s on 16 vCPUs (AMD EPYC).", "a search for a step's saddles with the learned potential PET-MAD (84 atoms): 3,801 s on 16 vCPUs (AMD EPYC).", "rev-vdW-DF2 search for a saddle and its ends in our DFT code, with the learned potential PET-MAD choosing the steps (84 atoms): 3,592 s on 16 vCPUs (AMD EPYC).", "rev-vdW-DF2 relaxation of a slab in our DFT code (64 atoms): 23 s on 16 vCPUs (AMD EPYC).", "rev-vdW-DF2 single point on a slab in our DFT code, with a search for lower electronic states, 3 runs (64 to 84 atoms): 12 to 405 s each on 16 vCPUs (AMD EPYC).", "r²SCAN+rVV10 single point on a slab in our DFT code, with a search for lower electronic states, 2 runs (64 to 84 atoms): 68 to 140 s each on 16 vCPUs (AMD EPYC).", "optB88-vdW single point on a slab in our DFT code, with a search for lower electronic states, 2 runs (64 to 84 atoms): 25 to 54 s each on 16 vCPUs (AMD EPYC).", "RPBE single point on a slab in our DFT code, with a search for lower electronic states, 2 runs (64 to 84 atoms): 17 to 32 s each on 16 vCPUs (AMD EPYC).", "searches for saddles and their ends with a learned potential, and not DFT (84 atoms): 34 s on one shared H100.", "rev-vdW-DF2 relaxation of a held top in our DFT code, with the learned potential PET-MAD choosing the steps (84 atoms): 81 s on 16 vCPUs (AMD EPYC).", "rev-vdW-DF2 force constants of an adsorbate by finite differences in our DFT code, 4 runs (84 atoms): 301 to 438 s each on 16 vCPUs (AMD EPYC)."]}